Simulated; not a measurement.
{"step": "Al(N(CH3)2)2(iPr-amd)* → Al(N(CH3)2)(iPr-amd)* + N(CH3)2*", "abbreviations": {"iPr-amd": "N,N'-diisopropylacetamidinate, C8H17N2"}, "face": "NiAl(100)", "about": "Part of a network of reactions for the thermal atomic layer deposition of NiAl on itself. The slab was cut from the crystal at rev-vdW-DF2's lattice (a = 2.881 Å), and is 8.6 Å thick, with its lowest 57% of atoms held and Al outermost. In rev-vdW-DF2 its surface energy is 26% above that of the lowest face that was tried, (110), at chemical potentials midway between those of the film's equilibria with its two neighbouring solids. In rev-vdW-DF2's tests of this slab with Cl, CO and an adatom, a finer k-mesh than the energies' moved an energy of adsorption by up to 0.02 eV (1.4%), a wider cell (where the site was the same) by 0.007 eV (0.4%), and more held layers by 0.03 eV (1.9%), where the percentages are of those energies' mean size.", "method": "Plane-wave PAW DFT in our DFT code. rev-vdW-DF2 made the structures and vibrations, from starts that learned potentials proposed, and r²SCAN+rVV10, optB88-vdW and RPBE are single points on those structures. optB88-vdW is close kin to rev-vdW-DF2, so their agreement shows little, and RPBE has no dispersion, so it binds large fragments too weakly. A star marks what is adsorbed. Each fragment is alone in its cell on a clean face, where a film that grows is crowded and rough. Energies are electronic, with no zero-point energy unless they say so. The slab is Al72Ni54, with its lowest 72 atoms held, in a cell of 1.49 nm² by 30 Å, with a dipole correction. Its k-mesh is 2×2 shifted for structures and 3×3 shifted for energies, which are extrapolated from a Gaussian smearing of 0.2 eV. Each energy had a search for lower electronic states. rev-vdW-DF2's also tested for a magnet, and the other methods have spin only where it found one. Wavenumbers are with the slab held still, so by the reduced mass the stretch of a bond to one of its atoms is too low, by up to about half where that atom is much the lighter. Reactants and products are each at their lowest found, and apart, from runs that aren't among those timed here. Free molecules and solids were relaxed in rev-vdW-DF2 too, in cells and meshes of their own, and each method has one cutoff for them and the slab. Atoms count as bonded within 1.22 times the sum of their covalent radii plus 0.1 Å, and hollows of different stacking aren't told apart.", "search": "The learned potential PET-MAD began 18 scans and 40 guesses with the bonds half made, and refined the lowest, which it also tried at 24 other places. Another learned potential climbed from 32 copies of the lowest tops. DFT tried 2 of the lowest paths, and a lower one may exist. Moves between sites and conformers are taken to be faster than the step. One calculator jumped between all these structures, which is the likely cause of any warning on its trajectory's energy.", "known_errors": ["Against 15 barriers of small molecules on Ru, Rh, Ir and NiAl, derived from measurements (three are those of functionals that match molecular beams, one of them RPBE), the mean absolute error was 0.41 eV (46% of the mean size) in rev-vdW-DF2, 0.50 (55%) in r²SCAN+rVV10, 0.35 (39%) in optB88-vdW and 0.16 (18%) in RPBE. On average rev-vdW-DF2 put the 7 from the gas 0.56 eV (77%) too low, the 5 splittings on the surface 0.29 eV (31%) too low and the 3 recombinations 0.28 eV (22%) too high. In rev-vdW-DF2, 29 differences between them of over 0.2 eV (0.87 on average) were 58% off, and 86% had the right sign. So rev-vdW-DF2 missed our pass mark (0.2 eV and 25%, with differences under 50% off and 85% right in sign). RPBE met it. Trends between faces are barely tested. No measured case had a halogen, a precursor or a large ligand, or was on Mo or a silicide.", "In all 26 whole reactions that were checked against tabulated enthalpies (of metal halides, carbonyls and RuO₄), all four methods put the way from the gaseous precursor to the film too far uphill, by a mean 1.6 to 1.9 eV a molecule (47% to 57% of the mean size). Their spread doesn't show this error, and how it's shared among the steps is unknown.", "A random 162 steps were searched again on PET-MAD alone, about three times as hard and from another seed. In rev-vdW-DF2 its top was over 0.1 eV lower (about 14% of a typical barrier) in 24, and that much higher in 11. Only 10 of the lower ones were converged saddles that lead to the products, and those were at most 0.5 eV lower.", "As a test of the program alone, VASP made r²SCAN+rVV10 single points on the same structures for 1099 steps of smaller fragments without spin. Its barriers differed from our DFT code's by a mean 0.004 eV (0.6% of their mean size), and by at most 0.03."], "outcome": "The top is a saddle that was converged on DFT's forces, with a negative curvature along its mode. DFT relaxations from its two sides gave the structures before and after it. Those could stop at 0.05 eV/Å, so either may be a shelf and no true minimum.", "top_above_the_reactants_eV": {"rev-vdW-DF2": 0.5, "r²SCAN+rVV10": 0.64, "optB88-vdW": 0.48, "RPBE": -0.39, "range": "1.03 eV, 205% of their mean size (0.16 eV without RPBE)"}, "top_above_the_free_molecule_eV": {"rev-vdW-DF2": -2.5, "r²SCAN+rVV10": -2.64, "optB88-vdW": -2.66, "RPBE": -0.34, "range": "2.32 eV, 114% of their mean size (0.16 eV without RPBE)", "signs": "agree"}, "reaction_energy_eV": {"rev-vdW-DF2": -0.57, "r²SCAN+rVV10": -0.54, "optB88-vdW": -0.58, "RPBE": -0.93, "range": "0.39 eV, 60% of their mean size (0.04 eV without RPBE)", "signs": "agree"}, "rates": {"about": "By transition-state theory, at kT/h over the highest in free energy of the top and the two sides, with no tunnelling, diffusion or count of equivalent paths. Where two fragments meet, a constant is per site, and is to be multiplied by both coverages. The adsorbate's atoms vibrate harmonically on a rigid slab, with imaginary modes and those under 50 cm⁻¹ raised to that, which understates the entropy of what is loosely bound.", "°C": [200, 300, 400], "forward": {"rev-vdW-DF2_zero_point_change_to_the_top_eV": 0.0, "rev-vdW-DF2_prefactor_over_the_top_at_300_°C_per_s": "1.8e+14", "log10_rate_constant_per_s": {"rev-vdW-DF2": [8.8, 9.9, 10.6], "r²SCAN+rVV10": [7.4, 8.7, 9.6], "optB88-vdW": [9.1, 10.1, 10.7], "RPBE": [13.0, 13.1, 13.1], "range": [5.6, 4.4, 3.5], "range_without_RPBE": [1.7, 1.4, 1.1]}}, "backward": {"rev-vdW-DF2_zero_point_change_to_the_top_eV": 0.05, "rev-vdW-DF2_prefactor_over_the_top_at_300_°C_per_s": "2.6e+13", "log10_rate_constant_per_s": {"rev-vdW-DF2": [1.5, 3.6, 5.1], "r²SCAN+rVV10": [0.3, 2.6, 4.2], "optB88-vdW": [1.5, 3.6, 5.1], "RPBE": [1.8, 3.7, 5.0], "range": [1.5, 1.1, 0.9], "range_without_RPBE": [1.2, 1.0, 0.9]}}, "from_the_gas": {"about": "Of an ideal gas that is trapped at every collision, and then either leaves or takes this step, on 15 sites a nm².", "collisions_per_site_and_s_at_10_Pa": [5000.0, 4600.0, 4200.0], "log10_chance_per_collision": {"rev-vdW-DF2": [0.0, 0.0, 0.0], "r²SCAN+rVV10": [0.0, 0.0, 0.0], "optB88-vdW": [0.0, 0.0, 0.0], "RPBE": [-11.5, -11.3, -11.1], "range": [11.5, 11.3, 11.1], "range_without_RPBE": [0.0, 0.0, 0.0]}}}, "in_rev-vdW-DF2": {"apart": {"Al(N(CH3)2)2(iPr-amd)*": "Al to 3 Al; C to 1 Al; N to 1 Al (×2); N to 2 Al", "Al(N(CH3)2)(iPr-amd)*": "Al to 3 Al; C to 1 Al; N to 1 Al (×2)", "N(CH3)2*": "N to 2 Al"}, "along_the_path": {"before": {"eV_against_the_top_on_the_structures_mesh": -0.38, "parting_Al1–N33_Å": 2.02, "bonded": "Al to 1 Al; N to 1 Al (×2)"}, "top": {"eV_against_the_top_on_the_structures_mesh": 0.0, "parting_Al1–N33_Å": 2.75, "bonded": "Al to 2 Al; N to 1 Al (×2)"}, "after": {"eV_against_the_top_on_the_structures_mesh": -0.44, "parting_Al1–N33_Å": 5.09, "bonded": "Al to 4 Al; N to 1 Al (×2)"}}, "at_the_top": {"bonds_to_the_slab_Å": {"Al1–Al(s)": [2.58, 3.15], "N33–Al(s)": [1.94], "N42–Al(s)": [2.03]}, "own_bonds_Å": {"Al1–C6": 2.42, "C2–C6": 1.5, "Al1–N7": 2.0, "C6–N7": 1.33, "N7–C8": 1.46, "C8–C10": 1.53, "C8–C14": 1.53, "Al1–N18": 1.98, "C6–N18": 1.35, "N18–C19": 1.46, "C19–C21": 1.54, "C19–C25": 1.54, "C29–N33": 1.46, "N33–C34": 1.47, "Al1–N42": 2.01, "C38–N42": 1.48, "N42–C43": 1.48}, "bader_charge_e": "not given, as its basins were doubtful", "work_function_eV": {"clean": 4.24, "with_it": 2.9}, "largest_move_of_a_slab_atom_Å": 0.22, "wavenumbers_cm-1": "51i 37 47 52 70 79 84 90 99 114 121 128 145 159 168 176 182 195 211 216 218 223 235 242 245 249 256 263 266 282 290 295 297 341 350 364 400 410 425 441 446 473 492 497 574 593 682 778 793 854 880 890 894 897 913 919 922 991 1004 1010 1024 1060 1065 1070 1079 1095 1100 1108 1111 1129 1133 1135 1152 1186 1190 1217 1260 1291 1304 1327 1341 1344 1350 1364 1367 1370 1373 1396 1399 1400 1406 1406 1415 1418 1422 1426 1427 1428 1432 1434 1439 1440 1442 1443 1447 1455 1460 1472 1510 2653 2750 2787 2881 2885 2902 2918 2926 2935 2945 2946 2947 2951 2960 2967 2968 2972 2973 2981 2990 2997 3008 3008 3009 3016 3022 3028 3047 3082", "structure_Å": "Al1 0.00 0.00 2.55; C2 -0.47 -1.77 6.02; H3 -1.32 -2.46 6.03; H4 -0.57 -1.07 6.85; H5 0.45 -2.35 6.18; C6 -0.38 -1.04 4.70; N7 -0.90 -1.47 3.56; C8 -1.51 -2.77 3.30; H9 -1.59 -2.80 2.18; C10 -0.63 -3.97 3.67; H11 -0.59 -4.15 4.75; H12 -1.04 -4.88 3.19; H13 0.39 -3.83 3.29; C14 -2.95 -2.89 3.81; H15 -3.00 -2.91 4.91; H16 -3.56 -2.05 3.45; H17 -3.40 -3.82 3.42; N18 0.30 0.11 4.50; C19 0.85 0.97 5.55; H20 1.33 1.79 4.99; C21 1.94 0.32 6.41; H22 2.51 1.10 6.94; H23 1.52 -0.35 7.17; H24 2.64 -0.25 5.79; C25 -0.22 1.63 6.44; H26 -0.72 0.91 7.10; H27 -1.00 2.12 5.84; H28 0.24 2.40 7.07; C29 3.20 0.27 2.74; H30 2.87 -0.73 2.38; H31 4.28 0.38 2.50; H32 3.11 0.28 3.84; N33 2.38 1.33 2.14; C34 2.77 2.59 2.77; H35 2.69 2.53 3.87; H36 2.14 3.43 2.42; H37 3.83 2.86 2.54; C38 -0.95 2.69 2.77; H39 -0.82 2.62 3.86; H40 -1.68 3.50 2.55; H41 0.02 2.99 2.33; N42 -1.40 1.40 2.21; C43 -2.66 1.06 2.91; H44 -3.42 1.85 2.75; H45 -3.07 0.11 2.53; H46 -2.49 0.94 4.00; Al(s) -1.56 1.40 0.19; Al(s) 0.46 -0.75 0.13; Al(s) 2.39 1.36 0.20"}}, "notes": ["Whatever has over nine atoms other than H is in a wider cell than the rest. Each energy is taken against its own cell's clean slab.", "No barrier was sought between the gas and its adsorbed state.", "In RPBE the top lies below the reactants or the products, so the barrier is only the rise to the higher of those."], "run_times": ["a search for a fragment's poses with the learned potential PET-MAD (172 atoms): 1,529 s on 16 vCPUs (AMD EPYC).", "a search for a step's saddles with the learned potential PET-MAD (172 atoms): 4,247 s on 16 vCPUs (Intel Xeon).", "rev-vdW-DF2 search for a saddle and its ends in our DFT code, with the learned potential PET-MAD choosing the steps (172 atoms): 2,772 s on 16 vCPUs (Intel Xeon).", "rev-vdW-DF2 relaxation of a slab in our DFT code (126 atoms): 69 s on 16 vCPUs (Intel Xeon).", "rev-vdW-DF2 single point on a slab in our DFT code, with a search for lower electronic states, 3 runs (126 to 172 atoms): 56 to 1,028 s each on 16 vCPUs (Intel Xeon).", "r²SCAN+rVV10 single point on a slab in our DFT code, with a search for lower electronic states, 2 runs (126 to 172 atoms): 276 to 351 s each on 16 vCPUs (AMD EPYC).", "optB88-vdW single point on a slab in our DFT code, with a search for lower electronic states, 2 runs (126 to 172 atoms): 119 to 435 s each on 16 vCPUs (AMD EPYC, Intel Xeon).", "RPBE single point on a slab in our DFT code, with a search for lower electronic states, 2 runs (126 to 172 atoms): 76 to 112 s each on 16 vCPUs (AMD EPYC).", "searches for saddles and their ends with a learned potential, and not DFT (172 atoms): 11 s on one shared H100.", "rev-vdW-DF2 force constants of an adsorbate by finite differences in our DFT code, 8 runs (172 atoms): 1,004 to 3,683 s each on 16 vCPUs (AMD EPYC, Intel Xeon)."]}